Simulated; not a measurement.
{"formula": "V2Sb(PO4)3", "space_group": "C2/c", "property": "magnetic ground state among collinear orders", "method": {"name": "r²SCAN+U (U = 1 eV on V)", "program": "dft", "known_error": "On oxides and halides with a U in our tests, it told rightly whether a magnet has a net moment or is an antiferromagnet in 158 of 184, missed measured ordered moments by 0.3 μB on average, and gave an order to 10 of 11 that really have none. Its competing phases and elements may have used any of our builds. Put on one zero, their energies agreed within 0.13 meV per atom in nine of ten, but about one magnetic run in fifty ended in another state."}, "notes": ["The moments are spins alone, and a site's is that within a sphere whose radius is about 0.4 of its atom's shortest bond.", "The values with spin–orbit coupling rest on a further run, with no atom moved and the spins started along c. All the others leave it out.", "In our tests on oxides, the gap in r²SCAN with a U missed measured ones by 0.5 eV on average, and was about as often too wide as too narrow.", "With a U, an order of the d orbitals can distort a crystal far more than it really does."], "caution": "Some of these results are doubtful; see the notes after them.", "structure": {"cell": {"a": 14.891, "b": 8.585, "c": 8.84, "beta": 124.84}, "sites": [["V", "8f", 0.1029, 0.249, 0.5612], ["Sb", "4c", 0.25, 0.25, 0], ["P", "4e", 0, 0.9611, 0.25], ["P", "8f", 0.1445, 0.3948, 0.2492], ["O", "8f", 0.0413, 0.3418, 0.0692], ["O", "8f", 0.0603, 0.0551, 0.4266], ["O", "8f", 0.0871, 0.146, 0.7587], ["O", "8f", 0.152, 0.3542, 0.4215], ["O", "8f", 0.1584, 0.4246, 0.7521], ["O", "8f", 0.2405, 0.3224, 0.2481]], "relaxed_in": "r²SCAN+U (U = 1 eV on V)", "starting_structure": "a calculated one from the Materials Project"}, "values": {"magnetic_order": "antiferromagnetic", "kind_of_order_is_decided_in_this_method": true, "net_moment_μB_per_formula_unit": 0.0, "site_moments_μB": {"V": [1.51, -1.51]}, "with_spin_orbit": {"sizes_of_spin_moments_μB": {"V": 1.51}}, "without_it_on_the_same_k_points": {"sizes_of_spin_moments_μB": {"V": 1.51}}, "list_of_orders": [{"order": "spins opposed in all of the V–V pairs at 4.52 Å, all at 5.01 Å and none at 5.08 Å", "energy_meV_per_magnetic_atom": -1.7}, {"order": "spins opposed in all of the V–V pairs at 4.52 Å, none at 5.01 Å and all at 5.08 Å", "energy_meV_per_magnetic_atom": -1.7}, {"order": "the ground state's order (spins opposed in all of the V–V pairs at 4.52 Å, all at 5.01 Å and all at 5.08 Å)", "energy_meV_per_magnetic_atom": -1.5}, {"order": "spins opposed in all of the V–V pairs at 4.52 Å, none at 5.01 Å and none at 5.08 Å", "energy_meV_per_magnetic_atom": -1.3}, {"order": "parallel spins", "energy_meV_per_magnetic_atom": 0}]}, "ground_state": {"method": "r²SCAN+U", "program": "dft", "energy_above_hull_meV_per_atom": 59}, "notes_on_the_results": {"notes": ["By their coarse meshes of k-points, the list's energies can be several meV off.", "The crystal's relaxation began in space group R-3c with 36 atoms in the primitive cell, and didn't keep that symmetry.", "Spins are opposed in all of the V–V pairs at 4.52 Å and in all at 5.01 Å. The spins form alternating (1 1 −1) layers, 2.6 to 3.6 Å apart.", "This is the lowest state found from 11 collinear starts. The list's distances and energies, per V, are from rougher runs with fewer k-points, on the structure relaxed from parallel spins. With the two compared states relaxed and with the full k-points, this state lies 1.6 meV per V below parallel spins. The order that is lowest in the list has no final run to set against this one, so the pattern of the opposed spins is in doubt. The list leaves out further states, from −0.7 up.", "The electrons with a U may settle in several states, and this is the lowest that a search found in this cell. The orbitals with a U have less symmetry than the starting structure, and the atoms were free to follow. A run that starts from free atoms' orbitals, with high parallel spins, ends instead in a metal. That lies 35 meV per atom above the lowest state that a search of the orbitals finds, with both on a starting guess that a learned potential had relaxed and DFT hadn't."]}}